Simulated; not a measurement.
{"what": "The passage of one Au atom through monolayer 1T-HfSe₂ with one Se vacancy in the upper face.", "series": ["Metals through monolayer 1T-HfSe₂ with one Se vacancy in the upper face (the metal changes)", "Au through openings in monolayer 1T-HfSe₂ (the opening changes)", "Au through sheets with one chalcogen vacancy in the upper face (the sheet changes)"], "method": "Plane-wave PAW DFT in our DFT code, with a smooth cutoff about 450 eV, Gaussian smearing of 0.01 eV, a dipole correction and a search for lower electronic states at each minimum and top. Structures, and every value that names no other method, are from r²SCAN+rVV10 on Γ alone, at its own lattice constant. The values of HSE06+rVV10, rev-vdW-DF2, RPBE are single points at those structures, and not their own minima or saddles. HSE06's rVV10 has our DFT code's own fitted damping. RPBE has no dispersion. Each value under energies includes the change that r²SCAN+rVV10 gave on a Γ-centred 3×3 k-mesh. The periodic cell is neutral, with one guest, and the sheet free-standing, with no substrate, metal film or field. Energies are static, with no zero-point or thermal terms, and with collinear spin and no spin–orbit coupling.", "search": "The learned potential PET-MAD-S 1.6 proposed the structures: it dropped the atom on up to ten spots of each face (or of one, where they're alike) and put it at 16 random places in the sheet, all within 2.8 Å of the defect's middle, and relaxed 12 ways through, of which 2 had their minima relaxed in DFT. The minima and tops given here were then relaxed in r²SCAN+rVV10, with every atom free and the cell fixed, the tops by a climbing elastic band. The atom was also dropped into the widest channel in r²SCAN+rVV10 itself. The path is the lowest over all those hops, which may be joined through copies by symmetry. Hops that looked far lower than the highest weren't climbed. No path was tried on which the atom stays behind in place of one of the sheet's, so a lower route may exist.", "lab_check": "The barriers are unchecked, as we found no measured one for a metal's passage through a known opening. Against related measurements, mostly on supported sheets or bulk crystals, r²SCAN+rVV10 missed two of our marks. Taking a top under the free atom's energy plus 0.3 eV as passable, it gave 4 of 5 reported outcomes (3 of them inferred with DFT's help), but not the only one that was blocked, Au at bilayer silica. For K on graphene it gave a binding 46% (0.46 eV) stronger, and a height just over 7% lower, than those on graphite, against marks of 25% and 7%. It met our marks on 6 bond lengths in graphene's holes (1.2% off on average; 4 are EXAFS fits of N-doped carbon powders) and on adatoms' sites and magnetism (5 of 6 right, but not Co's site).", "known_errors": "The search can miss a lower path or minimum. A second one, with other random starts and twice the effort, moved 5 of 58 random cases' barriers by over 0.1 eV: one down by 0.4 eV (53%), and four up by 8 to 14%. Another learned potential led DFT to a barrier over 0.1 eV lower in 2 of 27 (by 4 to 5%), and to such a deeper minimum in 1 of 28 (by 7% of its binding). Cells about twice as large moved 10 barriers by 0.05 eV on average (1.5% of their mean, but 45% of the smallest), and their binding energies by up to 7%, though the cases that depend most on the k-mesh weren't among them. In 4 cases VASP, on the same structures, differed by up to 0.02 eV in the barrier (at most 8%) and up to 0.13 eV in the binding energy (29% of that one).", "definitions": "A minimum counts if the guest has pulled none of the sheet's atoms from its place and lies within 3.6 Å of the defect's axis, or else only where no other was found. A landing is the lowest such one that an atom dropped from that side relaxed into, which can lie within the sheet, or at which the proposed paths stopped at over 2.1 Å from the middle on that side, if the way from there has the same top. A barrier is the path's top over that landing, so it leaves out the energy to get away again afterwards. The binding energy is the free atom's and the empty sheet's, less that of the deepest minimum that counts, which needn't lie on the path. A height is over the sheet's middle plane, as that lies about the atom. The solid metal is fcc Au.", "empty_sheet": {"cell": "Hf16Se31", "unstrained_lattice_constant_A": 3.755, "faces_are_alike": false, "widest_straight_channel_radius_to_the_nuclei_A": 2.09, "cell_moment_muB": {"r²SCAN+rVV10": 0.0, "HSE06+rVV10": 0.0, "rev-vdW-DF2": 0.0, "RPBE": 0.0}, "highest_filled_and_lowest_empty_level_from_the_upper_vacuum_eV": {"r²SCAN+rVV10": [-4.99, -4.84], "HSE06+rVV10": [-5.04, -4.71]}, "about": "This is the lowest form that was found from starts near the plain cut. One whose atoms have hopped to other sites could be lower.", "largest_move_as_the_opening_relaxed_A": 0.43}, "free_atom_moment_muB": {"r²SCAN+rVV10": 1.0, "HSE06+rVV10": 1.0, "rev-vdW-DF2": 1.0, "RPBE": 1.0}, "energies": {"barrier_from_above_eV": {"r²SCAN+rVV10": 3.88, "HSE06+rVV10": 3.79, "rev-vdW-DF2": 3.44, "RPBE": 3.25}, "barrier_from_below_eV": {"r²SCAN+rVV10": 0.76, "HSE06+rVV10": 0.75, "rev-vdW-DF2": 0.7, "RPBE": 0.78}, "binding_energy_eV": {"r²SCAN+rVV10": 4.8, "HSE06+rVV10": 4.53, "rev-vdW-DF2": 4.31, "RPBE": 3.4}, "top_over_the_free_atom_eV": {"r²SCAN+rVV10": -0.92, "HSE06+rVV10": -0.74, "rev-vdW-DF2": -0.87, "RPBE": -0.15}, "deepest_minimum_over_the_solid_metal_eV": {"r²SCAN+rVV10": -0.99}, "top_over_the_solid_metal_eV": {"r²SCAN+rVV10": 2.89}, "deepest_minimum_over_an_adatom_on_the_perfect_sheet_eV": {"r²SCAN+rVV10": -3.29, "HSE06+rVV10": -3.1, "rev-vdW-DF2": -2.89, "RPBE": -2.86}, "top_over_an_adatom_on_the_perfect_sheet_eV": {"r²SCAN+rVV10": 0.59, "HSE06+rVV10": 0.69, "rev-vdW-DF2": 0.56, "RPBE": 0.39}}, "rates": {"about": "log₁₀ of the passages a second of an atom at the upper landing, by Arrhenius's law with an assumed, and not calculated, attempt frequency of 10¹³ per second. It leaves out getting away on the far side, and the atom's leaving by easier ways.", "at_100_C": {"r²SCAN+rVV10": -39.4, "HSE06+rVV10": -38.2, "rev-vdW-DF2": -33.5, "RPBE": -30.9, "spread_in_decades": 8.5}, "at_400_C": {"r²SCAN+rVV10": -16.0, "HSE06+rVV10": -15.4, "rev-vdW-DF2": -12.8, "RPBE": -11.3, "spread_in_decades": 4.7}}, "landing_from_above": {"nearest_neighbours_A": {"Hf": [2.8, 2.8, 2.8]}, "guest_hirshfeld_moment_muB": 0.01, "guest_bader_charge_e": -0.66, "largest_move_of_a_sheet_atom_A": 0.23, "cell_moment_muB": {"r²SCAN+rVV10": 1.0, "HSE06+rVV10": 1.0, "rev-vdW-DF2": 1.0, "RPBE": 1.0}, "about_the_moments": "On the finer k-mesh r²SCAN+rVV10 gives the cell 0.78 μB, so these moments, and the splitting of any levels, come partly from the coarser one.", "highest_filled_and_lowest_empty_level_from_the_upper_vacuum_eV": {"r²SCAN+rVV10": [-4.96, -4.83], "HSE06+rVV10": [-5.0, -4.71]}}, "top_of_the_path": {"nearest_neighbours_A": {"Se": [2.44, 2.58], "Hf": [2.68]}, "guest_hirshfeld_moment_muB": 0.0, "guest_bader_charge_e": -0.13, "sheet_bonds_opened": ["Hf–Se from 2.64 to 3.51 Å"], "largest_move_of_a_sheet_atom_A": 0.83, "cell_moment_muB": {"r²SCAN+rVV10": 1.0, "HSE06+rVV10": 1.0, "rev-vdW-DF2": 1.0, "RPBE": 1.0}, "about_the_moments": "On the finer k-mesh r²SCAN+rVV10 gives the cell 0.78 μB, so these moments, and the splitting of any levels, come partly from the coarser one.", "highest_filled_and_lowest_empty_level_from_the_upper_vacuum_eV": {"r²SCAN+rVV10": [-5.01, -4.86], "HSE06+rVV10": [-5.06, -4.74]}, "energy_of_bending_the_sheet_alone_eV": 1.23}, "structures": {"about": "Cartesian positions in Å, from r²SCAN+rVV10, of the guest and of 24 of the sheet's atoms about its way.", "cell": [[15.019, 0.0, 0.0], [-7.51, 13.007, 0.0], [0.0, 0.0, 17.0]], "empty": ["Hf -2.17 1.26 -0.26", "Se -1.81 -1.05 -1.49", "Se -1.87 3.17 1.50", "Se -3.93 2.27 -1.70", "Hf 1.92 -5.48 0.06", "Hf 0.00 -2.51 -0.26", "Se 1.81 -3.20 1.50", "Se 0.00 -4.53 -1.70", "Hf 2.18 1.26 -0.26", "Se 3.68 0.04 1.50", "Se 1.81 -1.05 -1.49", "Hf 0.00 4.35 0.00", "Se 1.87 3.17 1.50", "Se 0.00 2.10 -1.49", "Hf 3.77 -2.18 0.00", "Se 3.75 -4.35 -1.53", "Se 5.64 -1.08 -1.53", "Se 3.93 2.27 -1.70", "Se -3.68 0.04 1.50", "Se -5.64 -1.08 -1.53", "Hf -1.92 -5.48 0.06", "Hf -3.77 -2.18 0.00", "Se -1.81 -3.20 1.50", "Se -3.75 -4.35 -1.53"], "landing_from_above": ["Au 0.00 0.00 1.42", "Hf -1.98 1.14 -0.19", "Se -1.89 -1.09 -1.63", "Se -1.84 3.17 1.52", "Se -3.85 2.22 -1.61", "Hf 1.90 -5.44 0.06", "Hf 0.00 -2.29 -0.19", "Se 1.83 -3.18 1.52", "Se 0.00 -4.44 -1.60", "Hf 1.98 1.14 -0.19", "Se 3.67 0.01 1.52", "Se 1.89 -1.09 -1.63", "Hf 0.00 4.34 -0.04", "Se 1.84 3.17 1.52", "Se 0.00 2.18 -1.63", "Hf 3.76 -2.17 -0.04", "Se 3.74 -4.36 -1.54", "Se 5.65 -1.06 -1.54", "Se 3.85 2.22 -1.61", "Se -3.67 0.01 1.52", "Se -5.65 -1.06 -1.54", "Hf -1.90 -5.44 0.06", "Hf -3.76 -2.17 -0.04", "Se -1.83 -3.18 1.52", "Se -3.74 -4.36 -1.54"], "top_of_the_path": ["Au 0.18 -1.42 -2.76", "Hf -2.20 1.24 -0.18", "Se -2.07 -1.01 -1.57", "Se -1.87 3.17 1.54", "Se -3.95 2.28 -1.60", "Hf 1.90 -5.45 0.04", "Hf -0.14 -2.52 -0.34", "Se 1.76 -3.07 1.31", "Se -0.05 -4.61 -1.69", "Hf 2.23 1.25 -0.34", "Se 3.63 -0.01 1.44", "Se 2.43 -0.82 -2.02", "Hf 0.00 4.34 -0.01", "Se 1.87 3.12 1.48", "Se -0.02 2.00 -1.47", "Hf 3.82 -2.16 -0.17", "Se 3.73 -4.39 -1.61", "Se 5.79 -1.04 -1.56", "Se 4.03 2.35 -1.67", "Se -3.66 0.00 1.59", "Se -5.66 -1.05 -1.50", "Hf -1.95 -5.51 0.10", "Hf -3.86 -2.22 0.04", "Se -1.81 -3.18 1.49", "Se -3.78 -4.38 -1.52"]}, "run_times": ["relaxation with r²SCAN+rVV10 in our DFT code (3 atoms): 8 s on 8 vCPUs (AMD EPYC).", "starting structures, relaxed by the learned potential PET-MAD-S 1.6 (47 atoms): 27 s on 4 vCPUs (AMD EPYC).", "r²SCAN+rVV10 relaxations in our DFT code, with searches for lower electronic states, 27 runs (47 to 48 atoms): 92 to 663 s each on 16 vCPUs (AMD EPYC, Intel Xeon).", "a search for resting places and paths, by the learned potential PET-MAD-S 1.6 (48 atoms): 893 s on 8 vCPUs (AMD EPYC).", "r²SCAN+rVV10 climbing elastic band in our DFT code, with a search for lower electronic states at its top, 6 runs (48 atoms): 1,057 to 3,445 s each on 16 vCPUs (AMD EPYC, Intel Xeon).", "single points in our DFT code, with searches for lower electronic states, by r²SCAN+rVV10, rev-vdW-DF2, RPBE, 5 runs (1 to 48 atoms): 32 to 1,277 s each on 16 vCPUs (AMD EPYC, Intel Xeon).", "HSE06+rVV10 single point in our DFT code, started from r²SCAN+rVV10's, with searches for lower electronic states, 5 runs (1 to 48 atoms): 14 to 55 s each on one H200.", "single points in our DFT code, with searches for lower electronic states, by r²SCAN+rVV10 (47 atoms): 412 s on 16 vCPUs (AMD EPYC).", "r²SCAN+rVV10 relaxation of the solid metal in our DFT code (1 atoms): 7 s on 8 vCPUs (AMD EPYC)."]}